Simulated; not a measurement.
{"formula": "Ti2Pt2InBi", "space_group": "I-42d", "property": "band gap", "method": {"name": "HSE06, without phonons or spin–orbit coupling, but for the values that name the coupling", "program": "dft", "known_error": "In our tests on nine compounds of Pd, Pt or Ir without moments, none an oxide, fluoride or chloride, HSE06 missed the measured gap by 0.3 eV on average, either way."}, "notes": ["The change that spin–orbit coupling makes to the gap is from HSE06 made self-consistent with it."], "values": {"band_gap_eV": 1.17, "gap_type": "direct", "valence_top_at": "Γ", "conduction_bottom_at": "Γ", "least_direct_gap_eV": 1.17, "band_gap_with_spin_orbit_eV": 1.12, "least_direct_gap_with_spin_orbit_eV": 1.12}, "structure": {"cell": {"a": 6.258, "c": 12.563}, "sites": [["Ti", "8c", 0, 0, 0.2436], ["Pt", "8d", 0.2442, 0.25, 0.125], ["In", "4a", 0, 0, 0], ["Bi", "4b", 0, 0, 0.5]], "relaxed_in": "r²SCAN", "starting_structure": "a calculated one from the Open Quantum Materials Database"}, "ground_state": {"method": "r²SCAN", "program": "dft", "energy_above_hull_meV_per_atom": 0, "band_gap_eV": 0.87, "band_gap_with_spin_orbit_eV": 0.78, "magnetic_order": "none"}, "notes_on_the_results": {"notes": ["The coupling changes the ground state's gap, and its direct gaps on average, by so little that the bands are taken not to be inverted by it."]}, "run_times": {"this_property": ["HSE06 single point with band energies (12 atoms, 75 k-points, bands at 4 k-points): 61 s on 16 vCPUs (AMD EPYC).", "HSE06+SOC single point (12 atoms, 75 k-points): 2.9 min on 32 vCPUs (AMD EPYC).", "Together these used 1.8 vCPU-hours."]}}